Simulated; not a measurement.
{"formula": "TlPu(CO3)2", "space_group": "C2/c", "property": "magnetic ground state among collinear orders", "method": {"name": "r²SCAN+U (U = 1 eV on Pu)", "program": "dft", "known_error": "Our tests don't give its error for the magnetic order of a compound of Np or Pu, and it can choose the wrong order, or give one to a crystal that really has none."}, "notes": ["The moments are spins alone, and a site's is that within a sphere whose radius is about 0.4 of its atom's shortest bond.", "The values with spin–orbit coupling rest on a further run, with no atom moved and the spins started along c. All the others leave it out. A small change in an actinide's spin doesn't show that the coupling matters little.", "The moments on plutonium are the spins alone, without the orbital moment, which opposes the spin and is usually as large or larger. The real moments on plutonium, and their order, may be quite different, or they may vanish. With five 5f electrons plutonium's real moment is about 1 μB at most, and with six it is zero, so a larger spin here doesn't mean a larger real moment.", "With spin–orbit coupling a gap in r²SCAN+U is usually too narrow, so it needn't be nearer the real one than the gap without."], "caution": "Some of these results are doubtful; see the notes after them.", "structure": {"cell": {"a": 8.981, "b": 9.703, "c": 7.133, "beta": 111.44}, "sites": [["Tl", "4e", 0, 0.1133, 0.25], ["Pu", "4e", 0, 0.6086, 0.25], ["C", "8f", 0.2268, 0.3828, 0.2564], ["O", "8f", 0.0868, 0.3818, 0.1117], ["O", "8f", 0.1731, 0.2133, 0.7248], ["O", "8f", 0.243, 0.0158, 0.6194]], "relaxed_in": "r²SCAN+U (U = 1 eV on Pu)", "starting_structure": "a calculated one from the Alexandria database"}, "values": {"magnetic_order": "antiferromagnetic", "kind_of_order_is_decided_in_this_method": true, "net_moment_μB_per_formula_unit": 0.0, "site_moments_μB": {"Pu": [4.47, -4.47]}, "with_spin_orbit": {"sizes_of_spin_moments_μB": {"Pu": 4.3}}, "without_it_on_the_same_k_points": {"sizes_of_spin_moments_μB": {"Pu": 4.47}}, "list_of_orders": [{"order": "the ground state's order (spins opposed in all of the Pu–Pu pairs at 4.14 Å, none at 5.36 Å and all at 6.61 Å)", "energy_meV_per_magnetic_atom": -1.5}, {"order": "spins opposed in all of the Pu–Pu pairs at 4.14 Å, half at 5.36 Å and half at 6.61 Å", "energy_meV_per_magnetic_atom": -1.3}, {"order": "spins opposed in all of the Pu–Pu pairs at 4.14 Å, all at 5.36 Å and none at 6.61 Å", "energy_meV_per_magnetic_atom": -1.0}, {"order": "spins opposed in half of the Pu–Pu pairs at 4.14 Å, none at 5.36 Å and half at 6.61 Å", "energy_meV_per_magnetic_atom": -0.7}, {"order": "parallel spins", "energy_meV_per_magnetic_atom": 0}]}, "ground_state": {"method": "r²SCAN+U", "program": "dft", "energy_above_hull_meV_per_atom": 0}, "notes_on_the_results": {"notes": ["By their coarse meshes of k-points, the list's energies can be several meV off.", "Spins are opposed in all of the Pu–Pu pairs at 4.14 Å and in none at 5.36 Å. The spins form alternating (1 0 −1) layers, 3.2 Å apart.", "This is the lowest state found from ten collinear starts. The list's distances and energies, per Pu, are from rougher runs with fewer k-points, on the structure relaxed from parallel spins. With the full k-points, and relaxed only where that promised a gain, this state lies 1.5 meV per Pu below parallel spins. Relaxing this order promised next to no gain, so its structure is the one to which the parallel start relaxed. The list leaves out further states, from −0.5 up.", "The electrons with a U may settle in several states, and this is the lowest that a search found in this cell.", "The ground state's band edges weren't searched for again with spin–orbit coupling, so its gap with that may be too wide."]}}